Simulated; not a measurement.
{"title": "Infrared bands before and after a step. First ligand exchange, on α-cristobalite SiO₂(101) with 4.9 single silanols per nm²: HfI₄ binds at O–H and loses I as HI", "sort": "first ligand exchange", "process": "Steps of this sort occur in a precursor's half-cycle of atomic layer deposition. These molecules and this surface are one of many combinations that were calculated for comparison, and need not be a working process.", "equation": "O–H* + HfI₄ → O–HfI₃* + HI", "notation": "A star marks what is bound to the surface.", "surface": "α-cristobalite SiO₂(101) with 4.9 single silanols per nm²", "molecules": ["HfI₄, hafnium tetraiodide", "HI, hydrogen iodide"], "series": [{"series": "on several surfaces: HfI₄ binds at X–H and loses I as HI", "what_changes": "the surface", "here": "α-cristobalite SiO₂(101) with 4.9 single silanols per nm²"}, {"series": "on α-cristobalite SiO₂(101) with 4.9 single silanols per nm²: MI₄ binds at O–H and loses I as HI", "what_changes": "the central atom M", "here": "Hf"}, {"series": "on α-cristobalite SiO₂(101) with 4.9 single silanols per nm²: HfL₄ binds at O–H and loses L as HL", "what_changes": "the ligand L", "here": "I"}], "method": {"structures": "The slab was cut from the bulk crystal, with two sheets of tetrahedra. Its lowest layers are held at the bulk's places, and their cut bonds are capped with H. Its top was annealed with the learned potential PET-MAD-S 1.6, and r²SCAN+rVV10 then chose among several forms. The cell has r²SCAN+rVV10's own lattice constants. A learned potential (or in a few steps a rule) proposed the step's product, and r²SCAN+rVV10 in our DFT code relaxed it and the surface before the step. Lower forms may exist. The periodic cell is 12.86 by 12.86 Å at 99°, with about 10 Å of vacuum along z. For this record each method relaxed all but the 40 held atoms again, in that same cell, by our quasi-Newton optimiser on VASP's forces, to 0.015 eV/Å unless a doubt says otherwise.", "dft": "Plane-wave PAW DFT in VASP 6.6.1, with a cutoff of 520 eV, the Γ point alone, Gaussian smearing of 0.01 eV, a dipole correction, and no spin unless a note says so. A value is r²SCAN+rVV10's unless it names another method.", "vibrations": "Each method's force constants are from central differences of its forces, at ±0.03 Å, or ±0.015 Å for an H on C, N, O, F or another H. Only the atoms whose positions are listed move: the added and the reacting groups, some other groups whose bond to H the step stretches, shortens or turns, and some of the atoms that hold them. The others are held in place, and atoms that a translation of the slab relates share their constants.", "bands": "A band gathers nearby modes with one assignment, and gives their summed intensity and their mean wavenumber, weighted by the intensities of r²SCAN+rVV10's modes. Another method's modes, and those with every moving H replaced by D, are matched by overlap, and left out where that is poor. Modes under 300 cm⁻¹ aren't given, nor the slab's own, nor most that are dark because like groups move out of phase. A band's coupling is the kinetic energy that the held neighbours would have as free masses, as a share of its own. It's stated from 4%, where the band is less sure, and the band is left out from 8%, or from 30% for a ligand's own motion. Some that are given still lie among the slab's own phonons, and would mix with them.", "assignments": "Our code makes the assignments, by each bond's share of the potential energy and the bends' kinetic energies. Shares are rough for bends, and for bonds in a ring or a bridge, so a name with a share under half is unsure too. “On” lists a group's bonded neighbours, and a dash says nothing of a bond's order. A skeletal bend changes the directions of the named atom's bonds to heavy atoms. Its share is scaled down above 1100 cm⁻¹, where such motion is mostly recoil. A group is called hydrogen-bonded if its H points towards a C, N, O or F within 2.2 Å, and weakly so within 2.6 Å. Those limits are 2.3 and 2.9 Å for a heavier chalcogen or halogen, and 1.8 and 2.05 Å for a hydride. A force constant is the Cartesian one between the bond's two atoms, along the bond, and not a valence one.", "intensities": "An intensity is the usual double-harmonic one, per mole of cells, for only the named directions of the field. The normal one is from the slope of the whole cell's dipole, so it includes the slab's screening, and is that for a field in the vacuum. That slope is found from the forces in fields of ±0.1 V/Å in PBEsol, and otherwise from the displacements. The in-plane one sums both directions, from PBEsol's Born charges by perturbation theory, with no dipole correction. These are rough on so few k-points, and what their sum misses zero by is taken off the slab's own heavy atoms. ", "anharmonicity": "“With anharmonicity” is an estimate for stretches of H, which takes each bond as a Morse oscillator whose exponent is from DFT's forces at ±0.06 Å, with one exponent for all of a carbon's H. It's rough for hydrogen-bonded groups."}, "known_errors": ["Against 27 measured bands of groups on oxides and nitrides, mostly as powders or films, r²SCAN+rVV10's wavenumbers (with anharmonicity for stretches of H, and otherwise harmonic) are a median 1.5% off, or 27 cm⁻¹, with 11 too high. 25 are within 6%, and the worst is 9% off. Of 24 differences of 20 cm⁻¹ or more between like bands, 19 have the right sign, and their median error is 60%. 2 more measured bands couldn't be matched with a calculated one. 1 hadn't finished, and couldn't turn the verdict. That missed our marks, which were a median of 2.5%, nine in ten within 6%, four signs in five, and differences to 50%.", "Intensities weren't checked on surfaces. In 21 measured bands of 8 small gases, r²SCAN+rVV10's are a median 18% off, and lie between 0.7 and 1.6 times the measured ones, which are themselves unsure by 10 to 20%.", "The former's intensities of over 10 km/mol changed by a median of under 1% (at most 87%).", "The former's intensities of over 10 km/mol changed by a median 3% (at most 25%).", "Wavenumbers are unscaled, and are for this one structure at rest, with its periodic images moving in phase. Overtones, Fermi resonances, line widths, temperature, other conformers and sites, and coupling to groups that are held are all left out."], "before_the_step": {"moving_atoms": "Si₅H₅O₅", "modes_given": "15 of 45", "bands": [{"assignment": "O–H stretch of weakly hydrogen-bonded OH on Si", "at": "O105 O106 O107", "modes": 3, "harmonic_per_cm": {"r²SCAN+rVV10": 3772, "rev-vdW-DF2": 3622, "PBEsol": 3588, "HSE06-D3(BJ)": 3840}, "with_anharmonicity_per_cm": 3582, "harmonic_with_D_per_cm": 2747, "normal_intensity_km_per_mol": {"r²SCAN+rVV10": 13, "rev-vdW-DF2": 8.3, "PBEsol": 4.5, "HSE06-D3(BJ)": 18}, "bond_Å": {"r²SCAN+rVV10": 0.964, "rev-vdW-DF2": 0.976, "PBEsol": 0.979, "HSE06-D3(BJ)": 0.96}, "force_constant_eV_per_Å2": 48.9, "hydrogen_bond": "2.55 Å from H to O"}, {"assignment": "O–H stretch of weakly hydrogen-bonded OH on Si", "at": "O97 O98", "modes": 2, "harmonic_per_cm": {"r²SCAN+rVV10": 3697, "rev-vdW-DF2": 3539, "PBEsol": 3492, "HSE06-D3(BJ)": 3777}, "with_anharmonicity_per_cm": 3499, "harmonic_with_D_per_cm": 2693, "bond_Å": {"r²SCAN+rVV10": 0.968, "rev-vdW-DF2": 0.981, "PBEsol": 0.985, "HSE06-D3(BJ)": 0.964}, "force_constant_eV_per_Å2": 47.1, "hydrogen_bond": "2.30 Å from H to O"}, {"assignment": "bend of OH on Si", "at": "O97 O98", "share_percent": 60, "mixed_with": "Si–O stretch of OH on Si (21%); motion of the slab's own bonds (17%)", "modes": 2, "harmonic_per_cm": {"r²SCAN+rVV10": 984, "rev-vdW-DF2": 977, "PBEsol": 992, "HSE06-D3(BJ)": 986}}, {"assignment": "Si–O stretch of OH on Si", "at": "O97 O98 O105 O106 O107", "share_percent": 52, "mixed_with": "bend of OH on Si (28%); motion of the slab's own bonds (20%)", "modes": 8, "harmonic_per_cm": {"r²SCAN+rVV10": 919, "rev-vdW-DF2": 898, "PBEsol": 910, "HSE06-D3(BJ)": 928}, "range_per_cm": [890, 957], "by_field_per_cm": {"normal": 926, "in_plane": 914}, "harmonic_with_D_per_cm": 872, "bond_Å": {"r²SCAN+rVV10": 1.63, "rev-vdW-DF2": 1.644, "PBEsol": 1.641, "HSE06-D3(BJ)": 1.627}, "force_constant_eV_per_Å2": 26.4}], "strongest_left_out_for_their_coupling": ["torsion of OH on Si"], "agreement": "rev-vdW-DF2's wavenumbers lie a mean 2.8% below r²SCAN+rVV10's, and it agrees on the order of 2 of 2 pairs of bands 20 to 200 cm⁻¹ apart. PBEsol's wavenumbers lie a mean 2.6% below r²SCAN+rVV10's, and it agrees on the order of 2 of 2 pairs of bands 20 to 200 cm⁻¹ apart. HSE06-D3(BJ)'s wavenumbers lie a mean 1.3% above r²SCAN+rVV10's, and it agrees on the order of 2 of 2 pairs of bands 20 to 200 cm⁻¹ apart.", "positions_Å": "Si73 4.94 7.49 11.13; Si74 1.21 10.66 11.13; Si81 4.99 12.28 11.49; Si82 1.27 15.45 11.49; Si83 8.72 9.10 11.49; O97 5.18 8.17 12.60; O98 1.45 11.35 12.60; H101 6.09 8.13 12.93; H102 2.36 11.31 12.93; O105 4.64 11.54 12.91; O106 0.92 14.72 12.91; O107 8.37 8.37 12.91; H109 5.03 10.68 13.07; H110 1.30 13.85 13.07; H111 8.76 7.50 13.07"}, "after_the_step": {"moving_atoms": "HfSi₅H₄O₅I₃", "modes_given": "14 of 54", "bands": [{"assignment": "O–H stretch of weakly hydrogen-bonded OH on Si", "at": "O107", "modes": 1, "harmonic_per_cm": {"r²SCAN+rVV10": 3782, "rev-vdW-DF2": 3645, "PBEsol": 3620, "HSE06-D3(BJ)": 3863}, "with_anharmonicity_per_cm": 3590, "harmonic_with_D_per_cm": 2755, "bond_Å": {"r²SCAN+rVV10": 0.963, "rev-vdW-DF2": 0.974, "PBEsol": 0.977, "HSE06-D3(BJ)": 0.959}, "force_constant_eV_per_Å2": 49.4, "hydrogen_bond": "2.49 Å from H to O"}, {"assignment": "O–H stretch of weakly hydrogen-bonded OH on Si", "at": "O97", "modes": 1, "harmonic_per_cm": {"r²SCAN+rVV10": 3713, "rev-vdW-DF2": 3568, "PBEsol": 3471, "HSE06-D3(BJ)": 3780}, "with_anharmonicity_per_cm": 3511, "harmonic_with_D_per_cm": 2704, "bond_Å": {"r²SCAN+rVV10": 0.966, "rev-vdW-DF2": 0.977, "PBEsol": 0.983, "HSE06-D3(BJ)": 0.962}, "force_constant_eV_per_Å2": 47.2, "hydrogen_bond": "2.76 Å from H to I"}, {"assignment": "O–H stretch of weakly hydrogen-bonded OH on Si", "at": "O106", "modes": 1, "harmonic_per_cm": {"r²SCAN+rVV10": 3616, "rev-vdW-DF2": 3459, "PBEsol": 3420, "HSE06-D3(BJ)": 3683}, "with_anharmonicity_per_cm": 3392, "harmonic_with_D_per_cm": 2634, "bond_Å": {"r²SCAN+rVV10": 0.969, "rev-vdW-DF2": 0.982, "PBEsol": 0.986, "HSE06-D3(BJ)": 0.966}, "force_constant_eV_per_Å2": 44.8, "hydrogen_bond": "2.60 Å from H to I"}, {"assignment": "O–H stretch of hydrogen-bonded OH on Hf and Si", "at": "O105", "modes": 1, "harmonic_per_cm": {"r²SCAN+rVV10": 3491, "rev-vdW-DF2": 3341, "PBEsol": 3183, "HSE06-D3(BJ)": 3607}, "with_anharmonicity_per_cm": 3273, "harmonic_with_D_per_cm": 2543, "normal_intensity_km_per_mol": {"r²SCAN+rVV10": 0.6, "rev-vdW-DF2": 0.9, "PBEsol": 2.6, "HSE06-D3(BJ)": 0.0}, "bond_Å": {"r²SCAN+rVV10": 0.98, "rev-vdW-DF2": 0.992, "PBEsol": 1.002, "HSE06-D3(BJ)": 0.974}, "force_constant_eV_per_Å2": 41.9, "hydrogen_bond": "2.10 Å from H to O"}, {"assignment": "bend of OH on Hf and Si", "at": "O105", "modes": 1, "harmonic_per_cm": {"r²SCAN+rVV10": 1153, "rev-vdW-DF2": 1137, "PBEsol": 1176, "HSE06-D3(BJ)": 1146}, "harmonic_with_D_per_cm": 873}, {"assignment": "Si–O stretch of O on Hf and Si", "at": "O98", "share_percent": 51, "mixed_with": "Hf–O stretch of O on Hf and Si (27%)", "modes": 1, "harmonic_per_cm": {"r²SCAN+rVV10": 1019, "rev-vdW-DF2": 989, "PBEsol": 997, "HSE06-D3(BJ)": 1031}, "harmonic_with_D_per_cm": 1021, "bond_Å": {"r²SCAN+rVV10": 1.622, "rev-vdW-DF2": 1.633, "PBEsol": 1.632, "HSE06-D3(BJ)": 1.619}, "force_constant_eV_per_Å2": 22.3}, {"assignment": "Si–O stretch of OH on Si", "at": "O97 O106 O107", "share_percent": 72, "mixed_with": "motion of the slab's own bonds (18%)", "modes": 3, "harmonic_per_cm": {"r²SCAN+rVV10": 971, "rev-vdW-DF2": 944, "PBEsol": 954, "HSE06-D3(BJ)": 980}, "range_per_cm": [931, 987], "by_field_per_cm": {"normal": 949, "in_plane": 975}, "harmonic_with_D_per_cm": 949, "bond_Å": {"r²SCAN+rVV10": 1.621, "rev-vdW-DF2": 1.635, "PBEsol": 1.631, "HSE06-D3(BJ)": 1.617}, "force_constant_eV_per_Å2": 27.4}, {"assignment": "bend of OH on Si", "at": "O97 O106 O107", "share_percent": 65, "mixed_with": "Si–O stretch of OH on Si (18%); motion of the slab's own bonds (16%)", "coupling_percent": 4, "modes": 3, "harmonic_per_cm": {"r²SCAN+rVV10": 872, "rev-vdW-DF2": 856, "PBEsol": 864, "HSE06-D3(BJ)": 876}, "range_per_cm": [865, 882], "by_field_per_cm": {"normal": 880, "in_plane": 870}}, {"assignment": "Si–O stretch of OH on Hf and Si", "at": "O105", "coupling_percent": 5, "modes": 1, "harmonic_per_cm": {"r²SCAN+rVV10": 817, "rev-vdW-DF2": 788, "PBEsol": 796, "HSE06-D3(BJ)": 825}, "harmonic_with_D_per_cm": 803, "bond_Å": {"r²SCAN+rVV10": 1.679, "rev-vdW-DF2": 1.692, "PBEsol": 1.689, "HSE06-D3(BJ)": 1.677}, "force_constant_eV_per_Å2": 18.0}, {"assignment": "torsion of OH on Si", "at": "O106", "modes": 1, "harmonic_per_cm": {"r²SCAN+rVV10": 461, "rev-vdW-DF2": 449, "PBEsol": 477, "HSE06-D3(BJ)": 466}, "harmonic_with_D_per_cm": 329, "normal_intensity_km_per_mol": {"r²SCAN+rVV10": 0.1, "rev-vdW-DF2": 0.0, "PBEsol": 0.2, "HSE06-D3(BJ)": 0.2}}], "strongest_left_out_for_their_coupling": ["torsion of OH on Si", "bend of OH on Hf and Si", "skeletal bend at Hf on three I and two O", "Hf–O stretch of OH on Hf and Si"], "agreement": "rev-vdW-DF2's wavenumbers lie a mean 3.1% below r²SCAN+rVV10's, and it agrees on the order of 11 of 11 pairs of bands 20 to 200 cm⁻¹ apart. PBEsol's wavenumbers lie a mean 2.7% below r²SCAN+rVV10's, and it agrees on the order of 11 of 11 pairs of bands 20 to 200 cm⁻¹ apart. HSE06-D3(BJ)'s wavenumbers lie a mean 1.3% above r²SCAN+rVV10's, and it agrees on the order of 11 of 11 pairs of bands 20 to 200 cm⁻¹ apart.", "positions_Å": "Si73 4.90 7.49 11.07; Si74 1.26 10.61 11.12; Si81 5.03 12.21 11.45; Si82 1.28 15.48 11.53; Si83 8.78 9.06 11.54; O97 5.02 8.37 12.44; O98 1.69 11.22 12.56; H101 4.65 8.06 13.27; H102 4.93 10.43 12.82; O105 4.64 11.36 12.85; O106 0.90 14.86 12.98; O107 8.66 8.37 12.99; H110 1.60 14.70 13.63; H111 8.48 7.43 13.03; Hf113 2.70 11.63 14.14; I115 3.56 9.39 15.43; I116 3.93 14.07 14.61; I117 0.55 12.13 15.71"}, "difference_spectrum": {"about": "r²SCAN+rVV10's harmonic spectrum of the moving groups alone, after the step less before, for a field along the normal, with Gaussian lines 20 cm⁻¹ wide at half height. These are its largest peaks above 1080 cm⁻¹ that come from the bands given, each as the km/mol of one line of the same height. A band that only shifts makes a loss beside a gain, though one of the two can be too low or too weak to be listed. Gases aren't included. Nor are any groups that were held, whose intensities can change by as much or more, as an adsorbate screens or turns them.", "peaks": [{"per_cm": 3771, "loss": 11, "mostly": "O–H stretch of weakly hydrogen-bonded OH on Si"}, {"per_cm": 3713, "mostly": "O–H stretch of weakly hydrogen-bonded OH on Si"}, {"per_cm": 3692, "mostly": "O–H stretch of weakly hydrogen-bonded OH on Si"}, {"per_cm": 3616, "mostly": "O–H stretch of weakly hydrogen-bonded OH on Si"}, {"per_cm": 1153, "mostly": "bend of OH on Hf and Si"}], "held_groups": "By PBEsol's forces in fields of ±0.1 V/Å, and with each bond as a local mode, the held bonds' stretches' summed normal intensity goes from 23 to 32 km/mol for 3 O–H."}, "run_times": ["r²SCAN+rVV10 relaxation in VASP, after a rough warm-up in PBEsol, 2 runs (112 to 115 atoms): 509 to 1,368 s each on 32 vCPUs (AMD EPYC, Intel Xeon).", "r²SCAN+rVV10 force constants and dipole derivatives by finite differences in VASP, after a rough warm-up in PBEsol, 11 runs (112 to 115 atoms): 931 to 6,365 s each on 32 vCPUs (AMD EPYC, Intel Xeon).", "rev-vdW-DF2 relaxation in VASP, after a rough warm-up in PBEsol, 2 runs (112 to 115 atoms): 896 to 1,349 s each on 16 vCPUs (AMD EPYC, Intel Xeon).", "rev-vdW-DF2 force constants and dipole derivatives by finite differences in VASP, after a rough warm-up in PBEsol, 10 runs (112 to 115 atoms): 891 to 9,090 s each on 16 vCPUs (AMD EPYC).", "PBEsol relaxation in VASP, after a rough warm-up in PBEsol, 2 runs (112 to 115 atoms): 649 to 825 s each on 16 vCPUs (AMD EPYC).", "PBEsol force constants and dipole derivatives by finite differences in VASP, after a rough warm-up in PBEsol, 10 runs (112 to 115 atoms): 567 to 2,832 s each on 16 vCPUs (AMD EPYC, Intel Xeon).", "PBEsol Born charges by perturbation theory in VASP, after a rough warm-up in PBEsol, 2 runs (112 to 115 atoms): 2,656 to 4,382 s each on 16 vCPUs (AMD EPYC, Intel Xeon).", "PBEsol forces in two fields along the normal in VASP, after a rough warm-up in PBEsol, 2 runs (112 to 115 atoms): 276 to 497 s each on 16 vCPUs (AMD EPYC).", "HSE06-D3(BJ) relaxation in VASP, after a rough warm-up in PBEsol, 2 runs (112 to 115 atoms): 5,213 to 12,398 s each on 32 vCPUs (AMD EPYC, Intel Xeon).", "HSE06-D3(BJ) force constants and dipole derivatives by finite differences in VASP, after a rough warm-up in PBEsol, 14 runs (112 to 115 atoms): 3,026 to 12,089 s each on 32 vCPUs (AMD EPYC, Intel Xeon)."]}